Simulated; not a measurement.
{"formula": "NbAuGa2", "space_group": "P4/mmm", "property": "Mössbauer parameters", "of": {"nucleus": "197Au"}, "method": {"name": "r²SCAN", "program": "dft", "known_error": "Those of linear gold(I) were 11 to 38% too small, and those of square-planar gold(III) up to 1.9 mm/s off, most of all where the measured one is near zero."}, "notes": ["Spin–orbit coupling is left out, which can move the gradients at and beside Au. In our tests it moved some heavy elements' by next to nothing, and Bi's in Bi₂Se₃ by over half.", "The line was fitted to shifts from −1.47 to +2.45 mm/s, so one outside that range may be further off."], "values": {"sites": {"Au": {"isomer_shift_mm_per_s": null, "quadrupole_splitting_mm_per_s": 2.71, "Vzz_1e21_V_per_m2": 25.6, "asymmetry": 0, "Vzz_axis": "along c"}}}, "structure": {"cell": {"a": 4.15, "c": 3.769}, "sites": [["Nb", "1a", 0, 0, 0], ["Au", "1c", 0.5, 0.5, 0], ["Ga", "2e", 0, 0.5, 0.5]], "relaxed_in": "r²SCAN", "starting_structure": "a calculated one from the Alexandria database"}, "ground_state": {"method": "r²SCAN", "program": "dft", "energy_above_hull_meV_per_atom": 20, "magnetic_order": "none"}, "notes_on_the_results": {"notes": ["The parameters are for atoms at rest. Velocities are for the γ ray of 77.3 keV. The splitting has the sign of eQVzz, for the ground level's tabulated quadrupole moment Q of +547 mb (Stone, IAEA, INDC(NDS)-0833, 2021).", "At Au the isomer shift comes out as +3.03 mm/s.", "By Löwdin's projections in the DFT code, Au's d orbitals hold 9.56 electrons, and dxy + dx²−y² − (dxz + dyz)/2 − dz² is −0.04, with z along the axis of Vzz. These counts move charge from anions to cations, so they compare only between sites with like neighbours, and to about 0.03 electron. A positive imbalance makes Vzz more positive, but uneven p orbitals, which aren't counted, often outweigh it.", "The isomer shift is against a source in Pt, from the density at the nucleus by a straight line that is fitted to the measured shifts of 12 sites. It misses those by nearly a fifth of their range, so the shift isn't given as a value."]}, "run_times": {"this_property": ["r²SCAN single point with electric field gradients (4 atoms, 15,162 k-points): 2.1 min on 4 vCPUs (Intel Xeon).", "r²SCAN single point with electric field gradients on a coarser k-mesh as a check (4 atoms, 5,880 k-points): 17 s on 4 vCPUs (Intel Xeon).", "r²SCAN single point (4 atoms, 3,072 k-points): 21 s on 4 vCPUs (AMD EPYC).", "Together these used 11 vCPU-minutes."]}}